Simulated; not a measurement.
{"material": "ZrGe₂ on AlGaSb₂(001)", "family": "semiconductors under one contact", "design": {"semiconductor": "AlGaSb2", "face": "(001)", "contact": "ZrGe2"}, "name": "ZrGe₂ on AlGaSb₂(001)", "semiconductor": "AlGaSb2", "semiconductor_face": "(001)", "contact": "ZrGe2", "contact_structure": "C49", "contact_space_group": "Cmcm", "spin": "none, so any magnetic order is left out", "terminating_element": null, "segregated_element": null, "method": "Periodic cells of alternating semiconductor and contact, each with two interfaces and its own orientation of the contact, which takes the strain. The learned potential PET-MAD chose each cell's endings and arrangement. Our DFT code then relaxed all but the semiconductor's middle in r²SCAN (PAW, 480 eV). A barrier joins r²SCAN's Fermi level to the bulk's HSE06 band edges through the electrostatic potential in that middle, with spin–orbit coupling in the valence edge. It and the interface energy are means of the cell's two interfaces. The interface energy is against the bulk semiconductor and the strained contact, whose strain energy is the learned potential's, at the chemical potentials given, which are in the middle of any range that is left free, and against the pure element for any added atoms. That with no reservoir has each cell at the potentials that favour it least, of those that the two crystals allow with the difference between the two mixed elements held as given. A relaxation has settled once its forces are under 0.12 eV/Å and the next step promises under 0.03 eV, or once they are under 0.35 eV/Å and two steps have gained under 0.03 eV.", "check_against_measurements": {"summary": "The calculated electron barriers were compared with 84 published values, for cleanly laid metals and a few silicides on 16 semiconductors, and their difference between two semiconductors under one contact was 0.42 eV off (root mean square), or 0.38 eV without two partly finished cases. Diamond, SiC, GaN and ZnO were then set aside, as their barriers had been 0.6 to 1.2 eV off in separate checks of changing the contact, and on the other eleven it was 0.30 eV off, against 0.58 eV for predicting none, with barriers that were 0.16 eV too low on average, and nearly 0.4 eV on ZnS, ZnTe and CdTe. The difference between two contacts on one III–V crystal was worse than predicting none, and so was that between two nitrides or other such compounds on Si or Ge. On Ge, counting a later comparison, six of the seven contacts that were calculated under 0.35 eV measure 0.49 to 0.60. The ordered alloys, InAs, GaSb, AlSb, AlP, BP, BAs, BeTe, CdSe, the polar faces of CdS, compound contacts on any of these but Si and Ge, hole barriers, interface energies and the effect of changing the face are unchecked.", "properties": {"electron barrier": {"bar": "missed, with an error in a change of 0.42 eV, against a bar of 0.40 and 1.50 for predicting no change, once two partly finished cases are counted", "least_change_taken_as_resolved": "0.45 eV"}}, "failed": {"a barrier's change between two contacts on one III–V crystal": "an error in a change of 0.22 eV, against a bar of 0.40 and 0.17 for predicting no change", "a barrier's change between two nitrides or other such compounds on Si or Ge": "an error in a change of 0.36 eV, against a bar of 0.40 and 0.26 for predicting no change"}}, "notes": ["every interface is clean and at 0 K; the search lets the outer 3 to 4 Å of each crystal mix, which for a reactive metal can take up most or all of the contact, as that may be only 11 Å thick", "the search is short and can miss the lowest arrangement, and the barriers have no image lowering or band bending", "the k-mesh is shifted to leave out the zone's centre, so states at a band's very edge aren't sampled; a negative barrier means that the Fermi level lies in the band, and its size is rough", "VASP supplied the band edges' small steps from the k-mesh to the true extrema, and the spin–orbit shift", "the two mixed elements' chemical potentials differ as the energies of formation of AlSb and GaSb do, or as nearly as the contact allows", "AlGaSb₂ is an ordered crystal, which stands for the alloy with equal parts", "a parent compound's calculated gap is 0.2 to 0.4 eV too narrow, so this crystal's is probably narrower than the real alloy's"], "caution": "Some of these results are doubtful; see the notes after them.", "electron_barrier_eV": 0.42, "hole_barrier_eV": 0.43, "hse06_band_gap_eV": 0.85, "interface_energy_J_per_m2": 0.46, "interface_energy_with_no_reservoir_J_per_m2": 1.13, "values_are": "means over the cells", "cells_without_a_result": 0, "barrier_standard_error_eV": 0.14, "barrier_standard_error_is": "from the 0.14 eV by which such a contact's cells usually scatter", "chemical_potentials_against_the_elements_eV": {"Al": -0.3, "Ga": -0.23, "Sb": -0.23, "Zr": -0.94, "Ge": -0.47}, "cells": [{"contact_face": "(010)", "contact_strains_percent": [3.3, 2.3], "area_angstrom2": 76.0, "formula": "Al16Ga20Ge39Sb37Zr26", "electron_barrier_eV": 0.42, "hole_barrier_eV": 0.43, "interface_energy_J_per_m2": 0.46, "k_mesh": [4, 4, 1], "largest_force_eV_per_angstrom": 0.252, "relaxation_settled": true, "thickest_mixed_layer_angstrom": 2.2, "contact_atoms": 65, "contact_atoms_over_3.6_angstrom_from_the_semiconductors": 46, "structure_from_the_learned_potential": {"lattice_angstrom": [[8.716, 0.0, 0.0], [0.0, 8.716, 0.0], [3.257, 1.038, 44.083]], "species": ["Zr", "Zr", "Zr", "Zr", "Zr", "Ge", "Ge", "Ge", "Ge", "Ge", "Ge", "Ge", "Ge", "Zr", "Ga", "Ge", "Zr", "Zr", "Zr", "Zr", "Ga", "Ga", "Ga", "Sb", "Sb", "Sb", "Sb", "Al", "Al", "Al", "Al", "Sb", "Sb", "Sb", "Sb", "Ga", "Ga", "Ga", "Ga", "Sb", "Sb", "Sb", "Sb", "Al", "Al", "Al", "Al", "Sb", "Sb", "Sb", "Sb", "Ga", "Ga", "Ga", "Ga", "Sb", "Sb", "Sb", "Sb", "Al", "Al", "Al", "Al", "Sb", "Sb", "Sb", "Sb", "Ga", "Ga", "Ga", "Ga", "Sb", "Sb", "Sb", "Sb", "Al", "Al", "Al", "Al", "Sb", "Sb", "Sb", "Sb", "Ga", "Ga", "Zr", "Ga", "Ga", "Sb", "Sb", "Sb", "Sb", "Sb", "Zr", "Zr", "Zr", "Zr", "Zr", "Ge", "Ge", "Ge", "Ge", "Ge", "Ge", "Ge", "Ge", "Ge", "Ge", "Zr", "Zr", "Zr", "Zr", "Zr", "Ge", "Ge", "Ge", "Ge", "Ge", "Ge", "Ge", "Ge", "Ge", "Ge", "Zr", "Zr", "Zr", "Zr", "Zr", "Ge", "Ge", "Ge", "Ge", "Ge", "Ge", "Ge", "Ge", "Ge", "Ge"], "cartesian_positions_angstrom": [[7.623, 1.12, -18.194], [0.674, 6.344, -18.184], [2.426, 2.911, -18.189], [5.855, 4.626, -18.176], [4.146, 8.094, -18.167], [1.504, 0.216, -17.484], [5.022, 2.026, -17.47], [8.503, 3.799, -17.436], [6.741, 7.197, -17.335], [3.301, 5.499, -17.234], [3.296, 1.171, -15.786], [6.717, 2.88, -15.687], [8.51, 8.064, -15.523], [0.659, 2.047, -15.47], [5.008, 6.412, -15.437], [1.559, 4.692, -15.336], [7.628, 5.419, -15.23], [5.968, 0.304, -15.237], [2.39, 7.348, -15.193], [4.157, 3.763, -14.868], [3.948, 1.417, -13.252], [0.051, 3.668, -13.188], [8.324, 1.028, -13.179], [6.249, 4.474, -12.533], [1.905, 8.561, -12.341], [2.467, 4.338, -12.28], [6.127, 0.026, -12.194], [6.607, 2.322, -10.852], [6.442, 6.485, -10.766], [2.311, 2.128, -10.778], [2.211, 6.468, -10.682], [8.672, 6.5, -9.272], [0.062, 2.185, -9.283], [4.456, 2.201, -9.214], [4.351, 6.56, -9.138], [-0.012, -0.004, -7.728], [-0.004, 4.333, -7.701], [4.373, 0.048, -7.662], [4.35, 4.346, -7.662], [6.537, 8.716, -6.152], [6.537, 4.358, -6.152], [2.179, 0.0, -6.152], [2.179, 4.358, -6.152], [6.537, 6.537, -4.608], [6.537, 2.179, -4.608], [2.179, 6.537, -4.608], [2.179, 2.179, -4.608], [8.716, 6.537, -3.064], [0.0, 2.179, -3.064], [4.358, 6.537, -3.064], [4.358, 2.179, -3.064], [0.0, 0.0, -1.532], [0.0, 4.358, -1.532], [4.358, 0.0, -1.532], [4.358, 4.358, -1.532], [6.537, 8.716, 0.0], [6.537, 4.358, 0.0], [2.179, 0.0, 0.0], [2.179, 4.358, 0.0], [6.537, 6.537, 1.544], [6.537, 2.179, 1.544], [2.179, 6.537, 1.544], [2.179, 2.179, 1.544], [8.716, 6.537, 3.088], [0.0, 2.179, 3.088], [4.358, 6.537, 3.088], [4.358, 2.179, 3.088], [0.0, 0.0, 4.62], [0.0, 4.358, 4.62], [4.358, 0.0, 4.62], [4.358, 4.358, 4.62], [6.537, 8.716, 6.152], [6.537, 4.358, 6.152], [2.179, 0.0, 6.152], [2.179, 4.358, 6.152], [6.541, 6.537, 7.651], [6.533, 2.178, 7.675], [2.176, 6.537, 7.657], [2.177, 2.178, 7.766], [4.315, 6.499, 9.189], [0.042, 6.559, 9.201], [8.662, 2.154, 9.276], [4.403, 2.177, 9.28], [8.329, 4.298, 10.807], [4.743, 0.038, 10.825], [6.53, 6.527, 10.903], [5.544, 3.909, 10.978], [7.524, 0.431, 10.989], [3.016, 0.387, 12.88], [1.312, 3.952, 12.883], [6.522, 2.168, 12.954], [4.761, 5.594, 13.06], [8.284, 7.458, 13.069], [5.595, 8.265, 14.115], [0.429, 1.354, 14.119], [3.898, 2.984, 14.12], [7.444, 4.787, 14.118], [2.165, 6.527, 14.134], [7.388, 0.436, 16.229], [5.655, 3.895, 16.23], [3.035, 4.771, 16.232], [6.524, 6.528, 16.23], [1.297, 8.285, 16.232], [2.164, 2.166, 16.236], [0.421, 5.664, 16.239], [3.907, 7.385, 16.24], [4.779, 1.29, 16.243], [8.269, 3.05, 16.244], [3.032, 0.422, 18.44], [6.521, 2.165, 18.439], [4.782, 5.643, 18.428], [1.296, 3.91, 18.44], [8.26, 7.405, 18.426], [3.908, 3.034, 19.143], [7.396, 4.783, 19.134], [5.651, 8.265, 19.135], [2.166, 6.524, 19.138], [0.422, 1.297, 19.141], [2.166, 2.17, 20.867], [5.653, 3.914, 20.855], [3.91, 7.4, 20.856], [0.422, 5.658, 20.853], [7.394, 0.429, 20.856], [3.035, 4.788, 21.571], [6.525, 6.532, 21.555], [4.781, 1.297, 21.575], [1.29, 8.27, 21.562], [8.265, 3.043, 21.566], [1.291, 3.923, 23.738], [4.778, 5.656, 23.737], [3.042, 0.411, 23.738], [8.27, 7.4, 23.742], [6.518, 2.167, 23.747], [3.912, 3.047, 23.751], [7.394, 4.8, 23.74], [5.666, 8.261, 23.756], [2.164, 6.538, 23.752], [0.423, 1.3, 23.755]]}, "structure_relaxed_in_r2scan": {"lattice_angstrom": [[8.716, 0.0, 0.0], [0.0, 8.716, 0.0], [3.256, 0.992, 44.171]], "species": ["Zr", "Zr", "Zr", "Zr", "Zr", "Ge", "Ge", "Ge", "Ge", "Ge", "Ge", "Ge", "Ge", "Zr", "Ga", "Ge", "Zr", "Zr", "Zr", "Zr", "Ga", "Ga", "Ga", "Sb", "Sb", "Sb", "Sb", "Al", "Al", "Al", "Al", "Sb", "Sb", "Sb", "Sb", "Ga", "Ga", "Ga", "Ga", "Sb", "Sb", "Sb", "Sb", "Al", "Al", "Al", "Al", "Sb", "Sb", "Sb", "Sb", "Ga", "Ga", "Ga", "Ga", "Sb", "Sb", "Sb", "Sb", "Al", "Al", "Al", "Al", "Sb", "Sb", "Sb", "Sb", "Ga", "Ga", "Ga", "Ga", "Sb", "Sb", "Sb", "Sb", "Al", "Al", "Al", "Al", "Sb", "Sb", "Sb", "Sb", "Ga", "Ga", "Zr", "Ga", "Ga", "Sb", "Sb", "Sb", "Sb", "Sb", "Zr", "Zr", "Zr", "Zr", "Zr", "Ge", "Ge", "Ge", "Ge", "Ge", "Ge", "Ge", "Ge", "Ge", "Ge", "Zr", "Zr", "Zr", "Zr", "Zr", "Ge", "Ge", "Ge", "Ge", "Ge", "Ge", "Ge", "Ge", "Ge", "Ge", "Zr", "Zr", "Zr", "Zr", "Zr", "Ge", "Ge", "Ge", "Ge", "Ge", "Ge", "Ge", "Ge", "Ge", "Ge"], "cartesian_positions_angstrom": [[7.636, 1.146, -18.296], [0.65, 6.428, -18.311], [2.432, 2.933, -18.357], [5.829, 4.67, -18.262], [4.142, 8.13, -18.261], [1.506, 0.301, -17.631], [5.011, 2.044, -17.6], [8.579, 3.877, -17.508], [6.752, 7.24, -17.487], [3.211, 5.51, -17.304], [3.277, 1.251, -15.88], [6.74, 2.933, -15.852], [8.518, 8.102, -15.689], [0.688, 2.164, -15.533], [5.0, 6.453, -15.652], [1.619, 4.795, -14.95], [7.687, 5.451, -15.319], [5.955, 0.361, -15.309], [2.386, 7.424, -15.27], [4.158, 3.786, -14.884], [4.075, 1.31, -13.412], [0.012, 3.661, -13.187], [8.478, 0.987, -13.277], [6.223, 4.441, -12.57], [2.057, 8.555, -12.339], [2.444, 4.247, -12.192], [6.282, -0.021, -12.252], [6.506, 2.282, -10.853], [6.491, 6.441, -10.79], [2.189, 2.06, -10.703], [2.234, 6.435, -10.683], [8.696, 6.498, -9.254], [-0.045, 2.173, -9.238], [4.386, 2.171, -9.194], [4.389, 6.539, -9.151], [-0.018, -0.018, -7.707], [-0.002, 4.34, -7.686], [4.376, 0.01, -7.657], [4.352, 4.34, -7.664], [6.537, 8.716, -6.152], [6.537, 4.358, -6.152], [2.179, 0.0, -6.152], [2.179, 4.358, -6.152], [6.537, 6.537, -4.608], [6.537, 2.179, -4.608], [2.179, 6.537, -4.608], [2.179, 2.179, -4.608], [8.716, 6.537, -3.064], [0.0, 2.179, -3.064], [4.358, 6.537, -3.064], [4.358, 2.179, -3.064], [0.0, 0.0, -1.532], [0.0, 4.358, -1.532], [4.358, 0.0, -1.532], [4.358, 4.358, -1.532], [6.537, 8.716, 0.0], [6.537, 4.358, 0.0], [2.179, 0.0, 0.0], [2.179, 4.358, 0.0], [6.537, 6.537, 1.544], [6.537, 2.179, 1.544], [2.179, 6.537, 1.544], [2.179, 2.179, 1.544], [8.716, 6.537, 3.088], [0.0, 2.179, 3.088], [4.358, 6.537, 3.088], [4.358, 2.179, 3.088], [0.0, 0.0, 4.62], [0.0, 4.358, 4.62], [4.358, 0.0, 4.62], [4.358, 4.358, 4.62], [6.537, 8.716, 6.152], [6.537, 4.358, 6.152], [2.179, 0.0, 6.152], [2.179, 4.358, 6.152], [6.538, 6.537, 7.665], [6.536, 2.178, 7.693], [2.177, 6.537, 7.66], [2.18, 2.179, 7.773], [4.322, 6.472, 9.204], [0.035, 6.597, 9.209], [8.67, 2.146, 9.301], [4.405, 2.2, 9.306], [8.326, 4.3, 10.81], [4.746, 0.048, 10.825], [6.531, 6.534, 10.96], [5.59, 3.907, 11.033], [7.484, 0.439, 11.03], [3.024, 0.378, 12.922], [1.304, 3.965, 12.926], [6.527, 2.169, 12.991], [4.783, 5.586, 13.113], [8.267, 7.472, 13.12], [5.576, 8.28, 14.149], [0.436, 1.364, 14.141], [3.898, 2.978, 14.139], [7.471, 4.777, 14.152], [2.167, 6.53, 14.173], [7.378, 0.438, 16.262], [5.669, 3.902, 16.263], [3.035, 4.77, 16.262], [6.524, 6.529, 16.258], [1.298, 8.288, 16.263], [2.167, 2.172, 16.267], [0.42, 5.664, 16.276], [3.912, 7.394, 16.276], [4.77, 1.302, 16.281], [8.278, 3.041, 16.284], [3.037, 0.429, 18.449], [6.523, 2.171, 18.447], [4.782, 5.654, 18.434], [1.297, 3.912, 18.45], [8.267, 7.404, 18.431], [3.91, 3.045, 19.12], [7.397, 4.788, 19.111], [5.652, 8.27, 19.105], [2.166, 6.528, 19.11], [0.423, 1.297, 19.115], [2.166, 2.17, 20.888], [5.652, 3.916, 20.894], [3.908, 7.4, 20.882], [0.422, 5.659, 20.886], [7.396, 0.428, 20.888], [3.03, 4.786, 21.572], [6.526, 6.536, 21.555], [4.784, 1.298, 21.565], [1.29, 8.27, 21.572], [8.276, 3.04, 21.565], [1.291, 3.921, 23.751], [4.778, 5.662, 23.725], [3.042, 0.422, 23.716], [8.26, 7.388, 23.746], [6.529, 2.17, 23.725], [3.895, 3.044, 23.728], [7.399, 4.801, 23.723], [5.669, 8.263, 23.744], [2.16, 6.532, 23.745], [0.417, 1.296, 23.747]]}}], "notes_on_the_results": {"notes": ["in its cell the two crystals have mixed, so the interface isn't abrupt: the barrier there is that of the mixed layer found, and not of the contact's own crystal and face, and the interface energy includes the heat of that reaction, as far as this thin cell and short search let it go", "the search could add or remove atoms at the chemical potentials given, as if from a reservoir, and the interface energy includes what that gained; had the two crystals been their only source, with pure elements left over or the alloy's proportions shifted, the same cells would give 1.13 J/m², or less if those elements reacted in turn", "along (001) this ordered alloy is a stack of pure planes, and the search tried only three of each face's four endings, so which parent compound's layer meets the contact, and a surplus of up to a plane, may come from that limit or from only a slight preference"]}, "run_times": ["structure search with the learned potential PET-MAD (138 atoms): 930 s on 16 vCPUs (AMD EPYC).", "r²SCAN relaxation in our DFT code (138 atoms): 304 s on 16 vCPUs (AMD EPYC).", "r²SCAN single point in our DFT code (138 atoms): 838 s on 60 vCPUs (Intel Xeon)."]}